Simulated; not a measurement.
{"formula": "Zr4GeSb", "space_group": "P4/mcc", "property": "Mössbauer parameters", "of": {"nucleus": "121Sb"}, "method": {"name": "r²SCAN", "program": "dft", "known_error": "In our tests its isomer shifts missed 16 measured ones by 0.5 mm/s on average, and its quadrupole couplings missed 83 measured ones of various elements, three of them Sb's, by 10% in the median."}, "notes": ["The parameters are for atoms at rest. Velocities are for the γ ray of 37.13 keV. The coupling is eQVzz, for the ground level's tabulated quadrupole moment Q of −543 mb (Stone, IAEA, INDC(NDS)-0833, 2021).", "The isomer shift is against InSb, from the density at the nucleus by a straight line that is fitted to the measured shifts of 16 sites. In our tests that line put InSb itself at +0.47 mm/s, and not at zero. How well it ranks similar crystals hasn't been tested.", "Spin–orbit coupling is left out, which can move the gradients at and beside Sb. In our tests it moved some heavy elements' by next to nothing, and Bi's in Bi₂Se₃ by over half."], "values": {"sites": {"Sb": {"isomer_shift_mm_per_s": 1.51, "quadrupole_coupling_mm_per_s": -11.32, "Vzz_1e21_V_per_m2": 25.8, "asymmetry": 0, "Vzz_axis": "along c (towards a neighbouring Sb)"}}}, "structure": {"cell": {"a": 6.736, "c": 5.657}, "sites": [["Zr", "8m", 0.1452, 0.3359, 0], ["Ge", "2a", 0, 0, 0.25], ["Sb", "2c", 0.5, 0.5, 0.25]], "relaxed_in": "r²SCAN", "starting_structure": "a calculated one from the Alexandria database"}, "ground_state": {"method": "r²SCAN", "program": "dft", "energy_above_hull_meV_per_atom": 86, "magnetic_order": "none"}, "notes_on_the_results": {"notes": ["By Löwdin's projections, Sb's valence shell holds 1.47 s and 3.62 p electrons, of which the p orbital along the axis of Vzz holds 1.00 electrons, and the two across it 1.31 each on average. These counts move charge from anions to cations, so they compare only between sites with like neighbours, and to about 0.03 electron. In our tests such counts followed large changes of a gradient, but not always those of about 10%. In a few test crystals an s electron was worth about −19 mm/s of shift, and a p electron +1."]}, "run_times": {"this_property": ["r²SCAN single point with electric field gradients (12 atoms, 768 k-points): 11 s on 16 vCPUs (AMD EPYC).", "r²SCAN single point with electric field gradients (12 atoms, 360 k-points): 27 s on 4 vCPUs (Intel Xeon).", "r²SCAN single point (12 atoms, 360 k-points): 39 s on 4 vCPUs (Intel Xeon).", "Together these used 7.3 vCPU-minutes."]}}